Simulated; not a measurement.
{"formula": "Os2Si3", "space_group": "Pbcn", "property": "spin–orbit splittings at the band edges", "method": {"name": "r²SCAN with spin–orbit coupling", "program": "dft", "known_error": "In our tests on 11 semiconductors with no atom heavier than tellurium, r²SCAN's split-off energies were typically 5% under the measured ones (in Carrier and Wei, arXiv:cond-mat/0403409), while its gaps are usually too narrow, and its spin splittings have had only one test against measurement (Sakano et al., arXiv:1205.3005)."}, "notes": ["The bands, and so the gap, were made self-consistent with spin–orbit coupling, with no atom moved.", "The crystal has an inversion, which with time reversal keeps every level twofold, so no band's spins are split.", "The remaining notes are on the crystal's structure and ground state.", "In an intermetallic compound, boride, carbide or silicide of a transition metal, the gap in r²SCAN can be too wide as well as too narrow."], "caution": "The crystal's structure or ground state is in some doubt; see the notes after the results.", "values": {"r²SCAN_gap_without_the_coupling_eV": 0.95, "r²SCAN_gap_with_the_coupling_eV": 0.86, "valence_top_at": "Γ", "conduction_bottom_at": "Γ", "valence_spin_splitting_meV": 0, "valence_spin_splitting_coefficient_α_eV_Å": 0, "conduction_spin_splitting_meV": 0, "conduction_spin_splitting_coefficient_α_eV_Å": 0}, "measured": ["Measured: band gap 2.3 eV (Ru2Si3 type, orthorhombic, 300 K, direct)."], "structure": {"cell": {"a": 11.188, "b": 8.963, "c": 5.591}, "sites": [["Os", "4c", 0, 0.0374, 0.25], ["Os", "4c", 0, 0.577, 0.25], ["Os", "8d", 0.2449, 0.1871, 0.2377], ["Si", "8d", 0.0742, 0.2048, 0.9427], ["Si", "8d", 0.1324, 0.3965, 0.397], ["Si", "8d", 0.1804, 0.0636, 0.5895]], "relaxed_in": "r²SCAN", "starting_structure": "a calculated one from the Materials Project"}, "ground_state": {"method": "r²SCAN", "program": "dft", "energy_above_hull_meV_per_atom": 0, "magnetic_order": "none"}, "notes_on_the_results": {"notes": ["Without the coupling, neither edge is a threefold level that lies clear of the other bands, so no split-off energy is given.", "The remaining notes are on the crystal's structure and ground state.", "Learned potentials relaxed some other structures of this formula and put them higher, and DFT didn't calculate them, so one may still be lower."]}, "run_times": {"this_property": ["r²SCAN+SOC single point with band energies (40 atoms, 45 k-points, with a search for the band edges over many further k-points): 51 s on 16 vCPUs (AMD EPYC)."]}}